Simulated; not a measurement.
{"formula": "BiGaO3", "space_group": "Pnma", "property": "Bader charges", "method": {"name": "r²SCAN, with Bader's analysis of the density", "program": "our DFT code", "known_error": "In our tests on over 100 crystals, our DFT code's and VASP's mean charges of an element differed by 0.01 e in the median, and by about 0.3 e at most, in perchlorates, where our DFT code's match a calculation with all the electrons."}, "notes": ["A Bader charge is not an oxidation state: in a salt it's usually smaller, and in an alloy it also counts how the atoms share the space.", "Our own script averages the atoms' charges, and gives any maximum of the density on a bond between two like atoms of a non-metal or metalloid to those atoms.", "The values leave out spin–orbit coupling.", "The remaining notes are on the crystal's structure and ground state.", "With spin–orbit coupling a gap in r²SCAN is usually too narrow, so it needn't be nearer the real one than the gap without."], "caution": "The crystal's structure or ground state is in some doubt; see the notes after the results.", "values": {"mean_charges_e": {"Bi": 1.97, "Ga": 2.0, "O": -1.32}, "mean_basin_volumes_Å3": {"Bi": 16.2, "Ga": 6.9, "O": 11.7}}, "structure": {"cell": {"a": 5.574, "b": 7.742, "c": 5.408}, "sites": [["Bi", "4c", 0.0472, 0.25, 0.493], ["Ga", "4a", 0, 0, 0], ["O", "4c", 0.4769, 0.25, 0.5863], ["O", "8d", 0.2038, 0.5417, 0.7005]], "relaxed_in": "r²SCAN", "starting_structure": "a calculated one from the Open Quantum Materials Database"}, "ground_state": {"method": "r²SCAN", "program": "our DFT code", "energy_above_hull_meV_per_atom": 74, "magnetic_order": "none"}, "notes_on_the_results": {"notes": ["The remaining notes are on the crystal's structure and ground state.", "Another structure of this formula, a measured one (COD 4002370) in space group Pcca, lies 59 meV per atom below the crystal.", "Without spin–orbit coupling, a wide gap in r²SCAN of an oxide of Bi is typically within about 10% of the measured edge of absorption."]}, "run_times": {"this_property": ["Our DFT code, r²SCAN single point with Bader charges (20 atoms, 180 k-points): 27 s on 4 vCPUs (AMD EPYC)."]}}